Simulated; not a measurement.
{"formula": "CaAgCu2F8", "space_group": "I-4", "property": "relaxed structure and formation energy", "method": {"name": "r²SCAN", "program": "dft", "known_error": "On oxides and halides in our tests, it missed measured formation enthalpies by 0.07 eV per atom and volumes by 1% on average. Its competing phases and elements may have used any of our builds. Put on one zero, their energies agreed within 0.13 meV per atom in nine of ten, but about one magnetic run in fifty ended in another state."}, "notes": ["A learned potential took the relaxation's first steps, and DFT finished it. No distortion of lower symmetry was looked for, except any that an order of spins or orbitals brings, so the crystal may be unstable against one.", "The hull is built from a list of measured and predicted phases of these elements, in the same method. Most of those were relaxed by a learned potential and then loosely by DFT, which in a few left the potential's cell as it was.", "In our tests the cohesive energies of 22 transition metals missed by 0.4 eV per atom on average, and a compound carries its elements' errors in proportion.", "A label such as Cu1 counts that element's sites, in the structure's order.", "The formation energy is relative to fcc Ag, fcc Ca, fcc Cu and F₂ molecules.", "Our list of phases has no other structure of this formula, so none was compared.", "r²SCAN can choose the wrong magnetic order, or give one to a crystal that really has none."], "caution": "Some of these results are doubtful; see the notes after them.", "values": {"formation_energy_eV_per_atom": -2.218, "energy_above_hull_meV_per_atom": 106, "cohesive_energy_eV_per_atom": 3.87, "band_gap_eV": 0.17, "gap_is_direct": false, "least_direct_gap_eV": 0.19, "density_g_per_cm3": 4.65, "volume_Å3_per_atom": 12.7, "magnetic_order": "ferrimagnetic", "kind_of_order_is_decided_in_this_method": true, "net_moment_μB_per_formula_unit": 1.0, "dimensions_of_bonding": 3, "is_polar": false, "nearest_neighbours_Å": {"Cu–F": 1.87, "Ag–F": 2.2, "Ca–F": 2.21}, "neighbours": {"Ag": "8 F (4 at 2.20 and 4 at 2.54 Å)", "Ca": "8 F (4 at 2.21 and 4 at 2.56 Å)", "Cu1": "4 F at 1.88 Å [CuF₄, with angles of 93 and 152°]", "Cu2": "4 F at 1.87 Å [CuF₄, with angles of 94 and 150°]", "F1": "1 Cu at 1.88 Å, 1 Ag at 2.20 Å (Cu–F–Ag 139°) and 1 Ca at 2.56 Å", "F2": "1 Cu at 1.87 Å, 1 Ca at 2.21 Å and 1 Ag at 2.54 Å"}, "shortest_distances_of_other_pairs_Å": {"Ag–Ca": 3.75, "Ag–Cu": 3.75, "Ca–Cu": 3.75, "Cu–Cu": 3.75}, "lowest_mixture_of_other_formulas": [{"formula": "CaCuF4", "space_group": "I4/mcm", "share_of_atoms": 0.5, "formation_energy_eV_per_atom": -3.06, "structure_is_from": "the Materials Project"}, {"formula": "Ag3CuF8", "space_group": "R-3m", "share_of_atoms": 0.333, "formation_energy_eV_per_atom": -1.467, "structure_is_by_analogy": true}, {"formula": "CuF2", "space_group": "P2_1/c", "share_of_atoms": 0.167, "formation_energy_eV_per_atom": -1.833, "structure_is_from": "the Materials Project"}], "energy_above_that_mixture_meV_per_atom": 106}, "structure": {"cell": {"a": 5.407, "c": 10.424}, "sites": [["Ag", "2a", 0, 0, 0], ["Ca", "2c", 0, 0.5, 0.25], ["Cu", "2b", 0, 0, 0.5], ["Cu", "2d", 0, 0.5, 0.75], ["F", "8g", 0.1559, 0.2993, 0.4567], ["F", "8g", 0.1561, 0.7957, 0.7958]], "relaxed_in": "r²SCAN", "before_relaxation": {"source": "a calculated one from the Alexandria database", "space_group": "I-4", "cell": {"a": 5.451, "c": 11.026}, "sites": [["Ag", "2a", 0, 0, 0], ["Ca", "2c", 0, 0.5, 0.25], ["Cu", "2b", 0, 0, 0.5], ["Cu", "2d", 0, 0.5, 0.75], ["F", "8g", 0.161, 0.2844, 0.44], ["F", "8g", 0.1721, 0.777, 0.8091]]}}, "notes_on_the_results": {"notes": ["Through its 8 F, Ag shares edges with 4 Ca, and corners with 8 Cu. Through its 8 F, Ca shares edges with 4 Ag, and corners with 8 Cu. Through its 4 F, each Cu shares corners with 4 Ag and 4 Ca.", "Without a learned potential's first steps, DFT ends in a similar structure, which isn't clearly lower.", "The band gap is indirect, from the zone-boundary point k = (0, 0, 1) to the zone-boundary point k = (0.5, 0.5, 0). Both edges of the gap belong to the minority spin. The least direct gap within one spin lies at the zone-boundary point k = (0.5, 0.5, 0). Here k is in the reciprocal axes of the conventional cell.", "Without a U, the gap in r²SCAN of a compound with moments on an open d shell can be several times too narrow."]}, "run_times": {"relaxation_and_ground_state": ["The learned potential PET-MAD, first guess at the structure, which DFT may not use (12 atoms): 23 s on 4 vCPUs (Intel Xeon).", "r²SCAN single point, 16 runs (12 atoms): from 10 s (128 k-points, light settings) to 40 s (256 k-points, spin-polarised) on 4 vCPUs (AMD EPYC), summing to 5.3 min.", "r²SCAN single point, 20 runs (spin-polarised): from 14 s (24 atoms, 64 k-points, light settings) to 55 s (24 atoms, 300 k-points) on 16 vCPUs (AMD EPYC), summing to 8.5 min.", "r²SCAN relaxation, 4 runs (12 atoms, spin-polarised): from 9 s (128 k-points, 2 steps) to 46 s (245 k-points, 11 steps) on 16 vCPUs (AMD EPYC), summing to 86 s.", "r²SCAN single point with band energies, 2 runs (12 atoms, 256 k-points, spin-polarised): 13 s (bands at 12 k-points) and 22 s (bands at 126 k-points) on 16 vCPUs (AMD EPYC).", "Together these used 3.2 vCPU-hours."]}}